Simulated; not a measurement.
{"formula": "CdSe", "space_group": "P6_3mc", "property": "the optical frequencies, with the atoms that move in each", "method": {"name": "lattice dynamics at Γ, starting from the crystal as relaxed in OFR2", "program": "VASP 6.6.1", "run_in": "OFR2", "as_run": ["VASP calculated the vibrations at Γ from displacements in OFR2, for the relaxed crystal."], "in_general": "The harmonic frequencies at the zone centre of the primitive cell are calculated in the ground state's own method and magnetic order, for a metal or an insulator. They leave out the longitudinal shift, anharmonicity and the rest of the zone, so they can't show that a crystal is stable. Against 15 or more crystals' measurements, r²SCAN's and HSE06's highest frequency was typically 2 or 3% off, more if soft. Our DFT code gives the force constants, or VASP the forces on displaced atoms, from which our own scripts take them. The scripts impose the crystal's symmetry and the acoustic sum rule, and find the modes."}, "notes": ["VASP calculated the vibrations at Γ from displacements in OFR2, for the relaxed crystal."], "structure": {"cell": {"a": 4.302, "c": 7.018}, "sites": [["Cd", "2b", "1/3", "2/3", 0], ["Se", "2b", "1/3", "2/3", 0.3757]], "relaxed_in": "OFR2", "starting_structure": "a measured one from the Crystallography Open Database"}, "values": {"lowest_optical_vibration_at_Γ_in_cm⁻¹": 32, "highest_vibration_at_Γ_without_the_longitudinal_shift_in_cm⁻¹": 186}, "notes_on_the_results": {"notes": ["Optical vibrations at Γ in cm⁻¹, each with the element that has the largest share of its kinetic energy: 32 (×2, 65% Cd), 122 (85% Cd), 166 (59% Se), 170 (×2, 59% Se), 173 (×2, 65% Se), 186 (85% Se). In a polar crystal these are the transverse frequencies.", "Each element's frequency in cm⁻¹, if one of its atoms moved in every primitive cell, all in step, with the other atoms held, as a root mean square over sites and directions: Cd 112 and Se 142. The root mean square of all the frequencies at Γ, with the three acoustic ones as zero, is 128 cm⁻¹."]}, "run_times": {"this_calculation": ["VASP, OFR2 forces in one displaced cell for Γ phonons, 8 runs (4 atoms): from 43 s (245 k-points) to 2.7 min (1,008 k-points) on 16 vCPUs, summing to 13 min."]}}